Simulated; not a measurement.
{"step": "MoCp2Cl2* + O* → Mo(cyclo[CCHCHCHCH])CpCl2* + OH*", "abbreviations": {"Cp": "cyclopentadienyl, C5H5"}, "face": "Mo(110)", "about": "Part of a network of reactions for the thermal atomic layer deposition of Mo on itself. The slab was cut from the crystal at rev-vdW-DF2's lattice (a = 3.149 Å), and is 6.7 Å thick, with its lowest 50% of atoms held. In rev-vdW-DF2's tests of this slab with Cl, CO and an adatom, a finer k-mesh than the energies' moved an energy of adsorption by up to 0.03 eV (1.5%), a wider cell (where the site was the same) by 0.02 eV (0.8%), and more held layers by 0.02 eV (0.9%), where the percentages are of those energies' mean size. ", "method": "Plane-wave PAW DFT in our DFT code. rev-vdW-DF2 made the structures and vibrations, from starts that learned potentials proposed, and r²SCAN+rVV10, optB88-vdW and RPBE are single points on those structures. optB88-vdW is close kin to rev-vdW-DF2, so their agreement shows little, and RPBE has no dispersion, so it binds large fragments too weakly. A star marks what is adsorbed. Each fragment is alone in its cell on a clean face, where a film that grows is crowded and rough. Energies are electronic, with no zero-point energy unless they say so. The slab is Mo100, with its lowest 50 atoms held, in a cell of 1.75 nm² by 27.5 Å, with a dipole correction. Its k-mesh is 2×2 shifted for structures and 3×3 for energies, which are extrapolated from a Gaussian smearing of 0.2 eV. Each energy had a search for lower electronic states. rev-vdW-DF2's also tested for a magnet, and the other methods have spin only where it found one. Wavenumbers are with the slab held still, so by the reduced mass the stretch of a bond to one of its atoms is too low, by up to about half where that atom is much the lighter. Reactants and products are each at their lowest found, and apart, from runs that aren't among those timed here. For a metal complex that any cycle doses, a whole silane, H2, O2, O3 and N2O, that is only among the forms in which it lands from the gas. Atoms count as bonded within 1.22 times the sum of their covalent radii plus 0.1 Å, and hollows of different stacking aren't told apart.", "search": "The learned potential PET-MAD began 18 scans and 40 guesses with the bonds half made, and refined the lowest, which it also tried at 24 other places. Another learned potential climbed from 32 copies of the lowest tops. A second search began from a low pose of MoCp2Cl2* that DFT had relaxed. DFT tried 3 of the lowest paths, and a lower one may exist. Moves between sites and conformers are taken to be faster than the step. One calculator jumped between all these structures, which is the likely cause of any warning on its trajectory's energy.", "known_errors": ["Against 15 barriers of small molecules on Ru, Rh, Ir and NiAl, derived from measurements (three are those of functionals that match molecular beams, one of them RPBE), the mean absolute error was 0.41 eV (46% of the mean size) in rev-vdW-DF2, 0.50 (55%) in r²SCAN+rVV10, 0.35 (39%) in optB88-vdW and 0.16 (18%) in RPBE. On average rev-vdW-DF2 put the 7 from the gas 0.56 eV (77%) too low, the 5 splittings on the surface 0.29 eV (31%) too low and the 3 recombinations 0.28 eV (22%) too high. In rev-vdW-DF2, 29 differences between them of over 0.2 eV (0.87 on average) were 58% off, and 86% had the right sign. So rev-vdW-DF2 missed our pass mark (0.2 eV and 25%, with differences under 50% off and 85% right in sign). RPBE met it. Trends between faces are barely tested. No measured case had a halogen, a precursor or a large ligand, or was on Mo or a silicide.", "In all 26 whole reactions that were checked against tabulated enthalpies (of metal halides, carbonyls and RuO₄), all four methods put the way from the gaseous precursor to the film too far uphill, by a mean 1.6 to 1.9 eV a molecule (47% to 57% of the mean size). Their spread doesn't show this error, and how it's shared among the steps is unknown.", "A random 162 steps were searched again on PET-MAD alone, about three times as hard and from another seed. In rev-vdW-DF2 its top was over 0.1 eV lower (about 14% of a typical barrier) in 24, and that much higher in 11. Only 10 of the lower ones were converged saddles that lead to the products, and those were at most 0.5 eV lower.", "As a test of the program alone, VASP made r²SCAN+rVV10 single points on the same structures for 1099 steps of smaller fragments without spin. Its barriers differed from our DFT code's by a mean 0.004 eV (0.6% of their mean size), and by at most 0.03."], "outcome": "On the lowest proposed path DFT couldn't converge this step's saddle, so the barrier is only an estimate, which may be too high or too low. The top is no stationary point: DFT relaxed it with its reacting coordinates held where PET-MAD's path was highest, and with springs on any other bond within the adsorbate that was about to part. ", "reaction_energy_eV": {"rev-vdW-DF2": -2.7, "r²SCAN+rVV10": -2.88, "optB88-vdW": -2.6, "RPBE": -2.01, "range": "0.87 eV, 34% of their mean size (0.28 eV without RPBE)", "signs": "agree"}, "in_rev-vdW-DF2": {"apart": {"MoCp2Cl2*": "Mo to 1 Mo; C to 2 Mo (×2); C to 1 Mo (×3); H to 1 Mo; Cl to 2 Mo; Cl to 1 Mo", "O*": "O to 3 Mo", "Mo(cyclo[CCHCHCHCH])CpCl2*": "Mo to 4 Mo; C to 3 Mo; C to 1 Mo (×5); C to 2 Mo (×4); Cl to 1 Mo (×2)", "OH*": "O to 3 Mo"}, "at_the_top": {"bonds_to_the_slab_Å": {"C12–Mo(s)": [2.42, 2.55, 2.67], "C14–Mo(s)": [2.29, 2.45], "C16–Mo(s)": [2.4], "H17–Mo(s)": [2.02], "C18–Mo(s)": [2.43], "C20–Mo(s)": [2.23], "Cl22–Mo(s)": [2.59, 2.67], "O24–Mo(s)": [2.03, 2.05, 2.1]}, "own_bonds_Å": {"Mo1–C2": 2.28, "Mo1–C4": 2.32, "C2–C4": 1.43, "Mo1–C6": 2.33, "C4–C6": 1.42, "Mo1–C8": 2.28, "C6–C8": 1.44, "Mo1–C10": 2.25, "C2–C10": 1.43, "C8–C10": 1.43, "Mo1–C14": 2.45, "C12–C14": 1.52, "Mo1–H15": 2.13, "Mo1–C16": 2.16, "C14–C16": 1.52, "C16–H17": 1.2, "C16–C18": 1.5, "C12–C20": 1.46, "C18–C20": 1.44, "Mo1–Cl22": 2.58, "Mo1–Cl23": 2.38}, "bader_charge_e": -2.42, "bader_charges_e": {"Mo1": 1.37, "C2": -0.13, "C4": -0.12, "C6": -0.11, "C8": -0.14, "C10": -0.12, "C12": -0.31, "C14": -0.42, "C16": -0.31, "C18": -0.2, "C20": -0.17, "Cl22": -0.62, "Cl23": -0.59, "O24": -1.09}, "work_function_eV": {"clean": 4.84, "with_it": 4.23}, "d_band_centre_of_the_bonded_atoms_when_clean_eV": -0.2, "moment_of_the_cell_μB": 1.3, "largest_move_of_a_slab_atom_Å": 0.18, "wavenumbers_cm-1": "33 41 49 62 79 94 101 128 141 151 167 187 209 270 282 302 310 318 322 356 366 375 467 481 546 578 579 582 665 685 708 740 768 787 790 814 816 831 858 862 872 892 904 942 973 988 998 1009 1043 1048 1053 1103 1166 1185 1245 1255 1277 1315 1340 1352 1404 1410 1926 2714 2921 3052 3100 3129 3138 3146 3151 3160", "structure_Å": "Mo1 0.00 0.00 3.94; C2 0.90 -0.77 5.89; H3 0.62 -1.75 6.27; C4 1.99 -0.49 5.02; H5 2.69 -1.21 4.62; C6 1.99 0.91 4.74; H7 2.70 1.42 4.10; C8 0.87 1.50 5.41; H9 0.61 2.56 5.41; C10 0.21 0.46 6.13; H11 -0.70 0.57 6.73; C12 -1.54 2.38 1.94; H13 -2.56 2.45 2.37; C14 -0.85 1.03 1.89; H15 -1.39 0.15 2.33; C16 0.59 1.27 2.30; H17 1.54 0.75 1.79; C18 0.75 2.76 2.26; H19 1.63 3.24 2.69; C20 -0.55 3.38 2.33; H21 -0.79 4.31 2.84; Cl22 0.25 -1.96 2.28; Cl23 -2.20 -0.78 4.38; O24 3.67 2.20 1.26; Mo(s) -2.06 0.63 -0.01; Mo(s) -3.01 3.20 0.03; Mo(s) -0.26 3.32 0.12; Mo(s) 0.64 0.60 -0.01; Mo(s) -1.17 -1.98 0.02; Mo(s) 1.59 -2.00 0.06; Mo(s) 3.42 0.59 0.05; Mo(s) 2.39 3.23 0.03; Mo(s) 5.16 3.13 0.11"}}, "notes": ["MoCp2Cl2* is taken as it lands from the gas, with no full bond from its Mo to the slab. A form with one may be much lower, and may be the one in which it lands on another face.", "Whatever has over nine atoms other than H is in a wider cell than the rest. Each energy is taken against its own cell's clean slab.", "Another path has a saddle in rev-vdW-DF2, at +0.91 eV from this top.", "Past the top further bonds part, to give Mo(cyclo[CCHCHCHCH])CpCl* + OH* + Cl*, so the path doesn't end at the equation's products, and any backward rate follows only from detailed balance."], "doubts": ["Some of these results are doubtful; see the notes after them."], "notes_on_the_results": {"doubts": ["Mo(cyclo[CCHCHCHCH])CpCl2* has a ring that lies on the slab, and holds its Mo by only one carbon, so it's well on the way to splitting."]}, "run_times": ["a search for a fragment's poses with the learned potential PET-MAD (123 atoms): 696 s on 16 vCPUs (AMD EPYC).", "a search for a step's saddles with the learned potential PET-MAD, 2 runs (124 atoms): 3,131 to 3,905 s each on 16 vCPUs (AMD EPYC).", "rev-vdW-DF2 search for a saddle and its ends in our DFT code, with the learned potential PET-MAD choosing the steps, 3 runs (124 atoms): 3,023 to 37,958 s each on 16 vCPUs (AMD EPYC, Intel Xeon).", "rev-vdW-DF2 relaxation of a slab in our DFT code (100 atoms): 112 s on 16 vCPUs (AMD EPYC).", "rev-vdW-DF2 single point on a slab in our DFT code, with a search for lower electronic states, 2 runs (100 atoms): 46 to 698 s each on 16 vCPUs (AMD EPYC).", "r²SCAN+rVV10 single point on a slab in our DFT code, with a search for lower electronic states (100 atoms): 342 s on 16 vCPUs (AMD EPYC).", "optB88-vdW single point on a slab in our DFT code, with a search for lower electronic states (100 atoms): 82 s on 16 vCPUs (AMD EPYC).", "RPBE single point on a slab in our DFT code, with a search for lower electronic states (100 atoms): 78 s on 16 vCPUs (AMD EPYC).", "searches for saddles and their ends with a learned potential, and not DFT (124 atoms): 24 s on one shared H100.", "rev-vdW-DF2 single point on a slab in our DFT code, with a search for lower electronic states (124 atoms): 600 s on 32 vCPUs (Intel Xeon).", "r²SCAN+rVV10 single point on a slab in our DFT code, with a search for lower electronic states (124 atoms): 350 s on 32 vCPUs (AMD EPYC).", "optB88-vdW single point on a slab in our DFT code, with a search for lower electronic states (124 atoms): 581 s on 32 vCPUs (Intel Xeon).", "RPBE single point on a slab in our DFT code, with a search for lower electronic states (124 atoms): 186 s on 32 vCPUs (AMD EPYC).", "rev-vdW-DF2 force constants of an adsorbate by finite differences in our DFT code, 4 runs (124 atoms): 3,725 to 6,593 s each on 16 vCPUs (AMD EPYC, Intel Xeon)."]}